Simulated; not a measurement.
{"material": "amorphous Ti₀.₆Ca₀.₄O₁.₆ on 4H-SiC", "family": "amorphous insulators on GaN and silicon carbide", "design": {"channel": "4H-SiC", "host": "Ti", "guest": "Ca", "share": 0.4, "nitrogen": 0}, "what": "one periodic stack of amorphous Ti₀.₆Ca₀.₄O₁.₆ and 4H-SiC(0001), with two interfaces", "formula": "Ca15Ti23C120H24O73Si120", "method": "Quenched from the melt with the learned potential PET-MAD, and partly relaxed in r²SCAN with the channel's inner planes held. The barriers use this stack's line-up, HSE06 edges for the channel, and dielectric-dependent PBE0 edges for the vibrating glass. The channel is two mirrored halves, whose backs are capped with hydrogen and face each other across a gap.", "check_against_measurements": {"summary": "Barriers for holes were compared with 18 photoemission values from three groups, mostly of simple oxides on GaN. A change of insulator within one group's values was 0.63 eV off, against 1.03 eV for predicting no change, but among the metal oxides alone it was hardly better than predicting no change. Barriers for electrons failed the same check (1.6 eV off, no better than no change), and oxynitrides, the interface's own dipole and the other properties are unchecked.", "properties": {"barrier for holes": {"bar": "missed, with an error in a change of 0.63 eV, where 0.5 was allowed and predicting no change gives 1.03", "least_change_taken_as_resolved": "0.65 eV"}}, "failed": {"barrier for electrons": "an error in a change of 1.63 eV, against a bar of 0.50 and 1.60 for predicting no change"}}, "known_limit": "Against 12 measured cases on GaN and SiC, ten of this method's conduction edges were within about 0.8 eV, as often high as low. MgO's was about 3 eV too low, and that of an oxide of Al and Ti 1.5 eV too high. So a change in the barrier for electrons between insulators was no better than predicting none.", "caveats": ["By our own rule, a cell is partly crystallised if its cations' strongest Bragg peak is over half a perfect crystal's. Glassy ones have 0.15 to 0.4 of it, and some lie between.", "The hybrid's gaps of these glasses can miss those of real films by about 2 eV either way. Silica's is 9.9 eV against a measured 8.9 (Afanas'ev and Stesmans, 2000), and MgO's barriers on GaN are 2.3 eV for holes and 0.1 for electrons, against a measured 1.2 and 2.8 (Supardan and colleagues, 2019)."], "quench_ps": 14.1, "partly_crystallised": false, "strongest_bragg_peak_of_the_cations": 0.367, "barriers_ev": {"electrons": 0.209, "holes": 2.142}, "r2scan_gap_at_one_k_point_ev": 1.915, "largest_force_left_ev_angstrom": 0.113, "structure_from_learned_potential": {"lattice_angstrom": [[9.228, 5.328, 0.0], [-9.228, 5.328, 0.0], [0.0, 0.0, 45.653]], "sites_fractional": [["Si", 0.9961, 0.4981, 0.6016], ["Si", 0.1664, 0.8324, 0.5996], ["Si", 0.0, 0.0008, 0.6], ["Si", 0.1669, 0.3402, 0.6019], ["Si", 0.3377, 0.6707, 0.6006], ["Si", 0.3338, 0.1632, 0.6001], ["Si", 0.4996, 0.4997, 0.5999], ["Si", 0.6666, 0.8355, 0.6008], ["Si", 0.4993, 0.9999, 0.6008], ["Si", 0.6664, 0.3334, 0.5986], ["Si", 0.8347, 0.6679, 0.5982], ["Si", 0.8358, 0.1656, 0.6021], ["C", 0.1668, 0.6654, 0.5872], ["C", 0.3338, 0.9982, 0.5859], ["C", 0.1677, 0.1696, 0.5877], ["C", 0.3351, 0.5027, 0.5868], ["C", 0.5019, 0.8361, 0.5864], ["C", 0.4986, 0.3322, 0.5861], ["C", 0.6664, 0.6682, 0.5866], ["C", 0.8337, 0.0001, 0.5867], ["C", 0.668, 0.166, 0.5876], ["C", 0.8324, 0.5003, 0.5856], ["C", 0.0009, 0.8347, 0.586], ["C", 0.9983, 0.3325, 0.5871], ["Si", 0.1667, 0.6661, 0.5456], ["Si", 0.3335, 0.9995, 0.545], ["Si", 0.1667, 0.1675, 0.5458], ["Si", 0.3333, 0.5004, 0.5454], ["Si", 0.5002, 0.8339, 0.5452], ["Si", 0.4994, 0.3331, 0.5449], ["Si", 0.6663, 0.6671, 0.5451], ["Si", 0.8334, 0.0003, 0.5454], ["Si", 0.6672, 0.1663, 0.5455], ["Si", 0.8334, 0.4999, 0.5448], ["Si", 0.0002, 0.8337, 0.5448], ["Si", 0.9995, 0.3329, 0.5458], ["C", 0.1667, 0.5, 0.5314], ["C", 0.3333, 0.8333, 0.5314], ["C", 0.1667, 1.0, 0.5314], ["C", 0.3333, 0.3333, 0.5314], ["C", 0.5, 0.6667, 0.5314], ["C", 0.5, 0.1667, 0.5314], ["C", 0.6667, 0.5, 0.5314], ["C", 0.8333, 0.8333, 0.5314], ["C", 0.6667, 1.0, 0.5314], ["C", 0.8333, 0.3333, 0.5314], ["C", 0.0, 0.6667, 0.5314], ["C", 0.0, 0.1667, 0.5314], ["Si", 0.1667, 0.5, 0.49], ["Si", 0.3333, 0.8333, 0.49], ["Si", 0.1667, 1.0, 0.49], ["Si", 0.3333, 0.3333, 0.49], ["Si", 0.5, 0.6667, 0.49], ["Si", 0.5, 0.1667, 0.49], ["Si", 0.6667, 0.5, 0.49], ["Si", 0.8333, 0.8333, 0.49], ["Si", 0.6667, 1.0, 0.49], ["Si", 0.8333, 0.3333, 0.49], ["Si", 0.0, 0.6667, 0.49], ["Si", 0.0, 0.1667, 0.49], ["C", 0.1667, 0.6667, 0.4762], ["C", 0.3333, 0.0, 0.4762], ["C", 0.1667, 0.1667, 0.4762], ["C", 0.3333, 0.5, 0.4762], ["C", 0.5, 0.8333, 0.4762], ["C", 0.5, 0.3333, 0.4762], ["C", 0.6667, 0.6667, 0.4762], ["C", 0.8333, 0.0, 0.4762], ["C", 0.6667, 0.1667, 0.4762], ["C", 0.8333, 0.5, 0.4762], ["C", 0.0, 0.8333, 0.4762], ["C", 0.0, 0.3333, 0.4762], ["Si", 0.1667, 0.6667, 0.4348], ["Si", 0.3333, 0.0, 0.4348], ["Si", 0.1667, 0.1667, 0.4348], ["Si", 0.3333, 0.5, 0.4348], ["Si", 0.5, 0.8333, 0.4348], ["Si", 0.5, 0.3333, 0.4348], ["Si", 0.6667, 0.6667, 0.4348], ["Si", 0.8333, 0.0, 0.4348], ["Si", 0.6667, 0.1667, 0.4348], ["Si", 0.8333, 0.5, 0.4348], ["Si", 0.0, 0.8333, 0.4348], ["Si", 0.0, 0.3333, 0.4348], ["C", 1.0, 0.5, 0.4211], ["C", 0.1667, 0.8333, 0.4211], ["C", 0.0, 0.0, 0.4211], ["C", 0.1667, 0.3333, 0.4211], ["C", 0.3333, 0.6667, 0.4211], ["C", 0.3333, 0.1667, 0.4211], ["C", 0.5, 0.5, 0.4211], ["C", 0.6667, 0.8333, 0.4211], ["C", 0.5, 1.0, 0.4211], ["C", 0.6667, 0.3333, 0.4211], ["C", 0.8333, 0.6667, 0.4211], ["C", 0.8333, 0.1667, 0.4211], ["Si", 1.0, 0.5, 0.3797], ["Si", 0.1667, 0.8333, 0.3797], ["Si", 0.0, 0.0, 0.3797], ["Si", 0.1667, 0.3333, 0.3797], ["Si", 0.3333, 0.6667, 0.3797], ["Si", 0.3333, 0.1667, 0.3797], ["Si", 0.5, 0.5, 0.3797], ["Si", 0.6667, 0.8333, 0.3797], ["Si", 0.5, 1.0, 0.3797], ["Si", 0.6667, 0.3333, 0.3797], ["Si", 0.8333, 0.6667, 0.3797], ["Si", 0.8333, 0.1667, 0.3797], ["C", 0.1667, 0.6667, 0.3658], ["C", 0.3333, 0.0, 0.3658], ["C", 0.1667, 0.1667, 0.3658], ["C", 0.3333, 0.5, 0.3658], ["C", 0.5, 0.8333, 0.3658], ["C", 0.5, 0.3333, 0.3658], ["C", 0.6667, 0.6667, 0.3658], ["C", 0.8333, 0.0, 0.3658], ["C", 0.6667, 0.1667, 0.3658], ["C", 0.8333, 0.5, 0.3658], ["C", 0.0, 0.8333, 0.3658], ["C", 0.0, 0.3333, 0.3658], ["H", 0.1667, 0.6667, 0.3424], ["H", 0.3333, 0.0, 0.3424], ["H", 0.1667, 0.1667, 0.3424], ["H", 0.3333, 0.5, 0.3424], ["H", 0.5, 0.8333, 0.3424], ["H", 0.5, 0.3333, 0.3424], ["H", 0.6667, 0.6667, 0.3424], ["H", 0.8333, 0.0, 0.3424], ["H", 0.6667, 0.1667, 0.3424], ["H", 0.8333, 0.5, 0.3424], ["H", 0.0, 0.8333, 0.3424], ["H", 0.0, 0.3333, 0.3424], ["Si", 0.9982, 0.5063, 0.9992], ["Si", 0.1626, 0.833, 0.9979], ["Si", 0.0001, 0.0036, 0.0009], ["Si", 0.1709, 0.3362, 0.9996], ["Si", 0.3333, 0.6681, 0.9985], ["Si", 0.3311, 0.1688, 0.9995], ["Si", 0.501, 0.5018, 0.0011], ["Si", 0.6671, 0.833, 0.0012], ["Si", 0.4986, 0.0013, 0.9975], ["Si", 0.6643, 0.3335, 0.0015], ["Si", 0.8329, 0.6709, 0.0012], ["Si", 0.8335, 0.1705, 0.9993], ["C", 0.1664, 0.6695, 0.0129], ["C", 0.3309, 0.0002, 0.012], ["C", 0.166, 0.1688, 0.014], ["C", 0.3343, 0.5027, 0.0139], ["C", 0.5001, 0.8354, 0.0128], ["C", 0.4979, 0.3334, 0.0144], ["C", 0.6664, 0.6672, 0.0147], ["C", 0.833, 0.0032, 0.0138], ["C", 0.6656, 0.1665, 0.0133], ["C", 0.832, 0.5025, 0.0139], ["C", 0.0006, 0.8363, 0.014], ["C", 0.0019, 0.3383, 0.0121], ["Si", 0.1668, 0.6674, 0.0546], ["Si", 0.3327, 0.9996, 0.0542], ["Si", 0.1667, 0.1671, 0.0552], ["Si", 0.3334, 0.5006, 0.0551], ["Si", 0.4997, 0.8338, 0.0546], ["Si", 0.4992, 0.333, 0.0554], ["Si", 0.6664, 0.6665, 0.0557], ["Si", 0.8332, 0.0008, 0.0552], ["Si", 0.6661, 0.1659, 0.0549], ["Si", 0.8334, 0.5006, 0.0553], ["Si", 0.0007, 0.834, 0.0553], ["Si", 0.0006, 0.3346, 0.0545], ["C", 0.1667, 0.5, 0.0688], ["C", 0.3333, 0.8333, 0.0688], ["C", 0.1667, 1.0, 0.0688], ["C", 0.3333, 0.3333, 0.0688], ["C", 0.5, 0.6667, 0.0688], ["C", 0.5, 0.1667, 0.0688], ["C", 0.6667, 0.5, 0.0688], ["C", 0.8333, 0.8333, 0.0688], ["C", 0.6667, 1.0, 0.0688], ["C", 0.8333, 0.3333, 0.0688], ["C", 0.0, 0.6667, 0.0688], ["C", 0.0, 0.1667, 0.0688], ["Si", 0.1667, 0.5, 0.1103], ["Si", 0.3333, 0.8333, 0.1103], ["Si", 0.1667, 1.0, 0.1103], ["Si", 0.3333, 0.3333, 0.1103], ["Si", 0.5, 0.6667, 0.1103], ["Si", 0.5, 0.1667, 0.1103], ["Si", 0.6667, 0.5, 0.1103], ["Si", 0.8333, 0.8333, 0.1103], ["Si", 0.6667, 1.0, 0.1103], ["Si", 0.8333, 0.3333, 0.1103], ["Si", 0.0, 0.6667, 0.1103], ["Si", 0.0, 0.1667, 0.1103], ["C", 0.1667, 0.6667, 0.1241], ["C", 0.3333, 0.0, 0.1241], ["C", 0.1667, 0.1667, 0.1241], ["C", 0.3333, 0.5, 0.1241], ["C", 0.5, 0.8333, 0.1241], ["C", 0.5, 0.3333, 0.1241], ["C", 0.6667, 0.6667, 0.1241], ["C", 0.8333, 0.0, 0.1241], ["C", 0.6667, 0.1667, 0.1241], ["C", 0.8333, 0.5, 0.1241], ["C", 0.0, 0.8333, 0.1241], ["C", 0.0, 0.3333, 0.1241], ["Si", 0.1667, 0.6667, 0.1655], ["Si", 0.3333, 0.0, 0.1655], ["Si", 0.1667, 0.1667, 0.1655], ["Si", 0.3333, 0.5, 0.1655], ["Si", 0.5, 0.8333, 0.1655], ["Si", 0.5, 0.3333, 0.1655], ["Si", 0.6667, 0.6667, 0.1655], ["Si", 0.8333, 0.0, 0.1655], ["Si", 0.6667, 0.1667, 0.1655], ["Si", 0.8333, 0.5, 0.1655], ["Si", 0.0, 0.8333, 0.1655], ["Si", 0.0, 0.3333, 0.1655], ["C", 1.0, 0.5, 0.1791], ["C", 0.1667, 0.8333, 0.1791], ["C", 0.0, 0.0, 0.1791], ["C", 0.1667, 0.3333, 0.1791], ["C", 0.3333, 0.6667, 0.1791], ["C", 0.3333, 0.1667, 0.1791], ["C", 0.5, 0.5, 0.1791], ["C", 0.6667, 0.8333, 0.1791], ["C", 0.5, 1.0, 0.1791], ["C", 0.6667, 0.3333, 0.1791], ["C", 0.8333, 0.6667, 0.1791], ["C", 0.8333, 0.1667, 0.1791], ["Si", 1.0, 0.5, 0.2206], ["Si", 0.1667, 0.8333, 0.2206], ["Si", 0.0, 0.0, 0.2206], ["Si", 0.1667, 0.3333, 0.2206], ["Si", 0.3333, 0.6667, 0.2206], ["Si", 0.3333, 0.1667, 0.2206], ["Si", 0.5, 0.5, 0.2206], ["Si", 0.6667, 0.8333, 0.2206], ["Si", 0.5, 1.0, 0.2206], ["Si", 0.6667, 0.3333, 0.2206], ["Si", 0.8333, 0.6667, 0.2206], ["Si", 0.8333, 0.1667, 0.2206], ["C", 0.1667, 0.6667, 0.2344], ["C", 0.3333, 0.0, 0.2344], ["C", 0.1667, 0.1667, 0.2344], ["C", 0.3333, 0.5, 0.2344], ["C", 0.5, 0.8333, 0.2344], ["C", 0.5, 0.3333, 0.2344], ["C", 0.6667, 0.6667, 0.2344], ["C", 0.8333, 0.0, 0.2344], ["C", 0.6667, 0.1667, 0.2344], ["C", 0.8333, 0.5, 0.2344], ["C", 0.0, 0.8333, 0.2344], ["C", 0.0, 0.3333, 0.2344], ["H", 0.1667, 0.6667, 0.2579], ["H", 0.3333, 0.0, 0.2579], ["H", 0.1667, 0.1667, 0.2579], ["H", 0.3333, 0.5, 0.2579], ["H", 0.5, 0.8333, 0.2579], ["H", 0.5, 0.3333, 0.2579], ["H", 0.6667, 0.6667, 0.2579], ["H", 0.8333, 0.0, 0.2579], ["H", 0.6667, 0.1667, 0.2579], ["H", 0.8333, 0.5, 0.2579], ["H", 0.0, 0.8333, 0.2579], ["H", 0.0, 0.3333, 0.2579], ["O", 0.918, 0.3873, 0.7709], ["O", 0.3823, 0.8618, 0.9009], ["Ca", 0.8834, 0.1838, 0.7952], ["Ca", 0.21, 0.2178, 0.6648], ["O", 0.356, 0.3134, 0.8097], ["Ca", 0.905, 0.4497, 0.881], ["O", 0.5018, 0.497, 0.9649], ["Ti", 0.2263, 0.3066, 0.7831], ["O", 0.1982, 0.4721, 0.7133], ["O", 0.2452, 0.8055, 0.7832], ["O", 0.063, 0.9183, 0.8342], ["Ti", 0.3403, 0.9985, 0.6628], ["O", 0.5357, 0.2506, 0.743], ["O", 0.6663, 0.3421, 0.635], ["O", 0.0092, 0.6976, 0.687], ["O", 0.8012, 0.5131, 0.9181], ["O", 0.9912, 0.9925, 0.6362], ["O", 0.3479, 0.8393, 0.6835], ["O", 0.3357, 0.4549, 0.912], ["Ti", 0.7246, 0.5716, 0.8386], ["O", 0.4845, 0.6695, 0.6893], ["O", 0.9791, 0.308, 0.9072], ["O", 0.5802, 0.6146, 0.8392], ["O", 0.2091, 0.4624, 0.7922], ["O", 0.8818, 0.3603, 0.8347], ["Ca", 0.7055, 0.4, 0.7726], ["O", 0.0908, 0.127, 0.7989], ["Ca", 0.4577, 0.6251, 0.7967], ["Ca", 0.9283, 0.8692, 0.7927], ["Ti", 0.6775, 0.8991, 0.8385], ["O", 0.6941, 0.2179, 0.909], ["O", 0.8913, 0.659, 0.8625], ["O", 0.4039, 0.3725, 0.6961], ["Ca", 0.7064, 0.7534, 0.7214], ["O", 0.2267, 0.1869, 0.8618], ["O", 0.6373, 0.3786, 0.8507], ["O", 0.6976, 0.0705, 0.8498], ["Ti", 0.0061, 0.8337, 0.6629], ["Ti", 0.0196, 0.4077, 0.7375], ["O", 0.1923, 0.3404, 0.9638], ["O", 0.8142, 0.8747, 0.8617], ["O", 0.3262, 0.1796, 0.9638], ["Ti", 0.6861, 0.2325, 0.8361], ["O", 0.8476, 0.8368, 0.6797], ["Ca", 0.2203, 0.8411, 0.7292], ["Ca", 0.5123, 0.8303, 0.9354], ["O", 0.7135, 0.4672, 0.6876], ["O", 0.5146, 0.4968, 0.6359], ["Ti", 0.827, 0.1666, 0.9235], ["Ti", 0.2171, 0.7856, 0.8824], ["Ca", 0.0606, 0.5642, 0.8037], ["Ti", 0.8872, 0.5571, 0.7129], ["Ti", 0.2286, 0.116, 0.8287], ["O", 0.6736, 0.9733, 0.6845], ["Ti", 0.3384, 0.8705, 0.817], ["Ti", 0.4953, 0.8091, 0.6666], ["Ca", 0.1584, 0.5479, 0.6666], ["O", 0.8385, 0.1792, 0.9634], ["Ti", 0.3934, 0.2296, 0.723], ["O", 0.1605, 0.8403, 0.6354], ["Ca", 0.4213, 0.3932, 0.8702], ["O", 0.4461, 0.1321, 0.6897], ["O", 0.0375, 0.2368, 0.7508], ["O", 0.203, 0.0693, 0.7335], ["O", 0.2038, 0.7275, 0.843], ["O", 0.4668, 0.2983, 0.9151], ["O", 0.8023, 0.606, 0.803], ["O", 0.678, 0.8209, 0.9654], ["O", 0.9908, 0.5267, 0.9631], ["O", 0.1648, 0.9177, 0.8883], ["O", 0.7826, 0.9743, 0.9184], ["Ca", 0.6996, 0.2184, 0.6751], ["O", 0.4915, 0.9982, 0.6372], ["O", 0.4926, 0.9986, 0.9619], ["O", 0.9914, 0.0008, 0.9646], ["O", 0.4976, 0.6371, 0.7472], ["O", 0.6589, 0.1966, 0.7994], ["O", 0.7645, 0.9338, 0.8045], ["O", 0.337, 0.1474, 0.6355], ["O", 0.1725, 0.3598, 0.637], ["O", 0.3664, 0.0475, 0.8278], ["O", 0.4834, 0.8211, 0.8221], ["O", 0.9275, 0.8044, 0.9156], ["Ti", 0.9694, 0.8531, 0.8695], ["O", 0.6591, 0.3305, 0.966], ["Ti", 0.6754, 0.5024, 0.6523], ["Ti", 0.8462, 0.874, 0.9418], ["O", 0.6634, 0.8449, 0.6368], ["O", 0.3358, 0.3493, 0.7483], ["O", 0.8817, 0.367, 0.7096], ["O", 0.9836, 0.4936, 0.6364], ["O", 0.8971, 0.9306, 0.7455], ["Ti", 0.0353, 0.0872, 0.7295], ["Ca", 0.1595, 0.4933, 0.9335], ["Ca", 0.3227, 0.0152, 0.9316], ["O", 0.086, 0.6383, 0.9078], ["O", 0.8323, 0.147, 0.6382], ["O", 0.987, 0.1185, 0.6916], ["O", 0.8348, 0.6644, 0.6349], ["O", 0.7987, 0.6055, 0.7387], ["Ti", 0.9703, 0.666, 0.9384], ["O", 0.8417, 0.6894, 0.9651], ["Ti", 0.8332, 0.9983, 0.6645], ["O", 0.1661, 0.9794, 0.68], ["Ti", 0.3798, 0.5055, 0.7202], ["Ti", 0.3607, 0.3624, 0.9417], ["Ti", 0.6479, 0.3416, 0.9276], ["O", 0.3326, 0.6649, 0.9632], ["O", 0.0615, 0.6027, 0.7356], ["O", 0.356, 0.6862, 0.6363], ["O", 0.1405, 0.8217, 0.9615]]}, "structure_after_r2scan": {"lattice_angstrom": [[9.228, 5.328, 0.0], [-9.228, 5.328, 0.0], [0.0, 0.0, 45.653]], "sites_fractional": [["Si", 0.9979, 0.4984, 0.6019], ["Si", 0.1664, 0.832, 0.5993], ["Si", 0.9999, 0.0002, 0.5999], ["Si", 0.1675, 0.3389, 0.6016], ["Si", 0.3377, 0.67, 0.6002], ["Si", 0.3342, 0.1631, 0.6], ["Si", 0.5003, 0.5001, 0.5996], ["Si", 0.6662, 0.8345, 0.6005], ["Si", 0.4998, 0.9997, 0.6004], ["Si", 0.6675, 0.3342, 0.5995], ["Si", 0.8348, 0.6671, 0.5979], ["Si", 0.8362, 0.1652, 0.602], ["C", 0.1673, 0.6654, 0.5871], ["C", 0.334, 0.9982, 0.5859], ["C", 0.168, 0.1687, 0.5877], ["C", 0.3352, 0.502, 0.5867], ["C", 0.502, 0.8358, 0.5863], ["C", 0.4996, 0.3322, 0.5865], ["C", 0.667, 0.6681, 0.5864], ["C", 0.8337, 0.9996, 0.5867], ["C", 0.6686, 0.1669, 0.588], ["C", 0.8331, 0.4997, 0.586], ["C", 0.0008, 0.8342, 0.586], ["C", 0.999, 0.3324, 0.5872], ["Si", 0.1667, 0.666, 0.5455], ["Si", 0.3335, 0.9994, 0.5449], ["Si", 0.1667, 0.1673, 0.5457], ["Si", 0.3334, 0.5002, 0.5453], ["Si", 0.5002, 0.8338, 0.5451], ["Si", 0.4997, 0.333, 0.5451], ["Si", 0.6664, 0.6671, 0.545], ["Si", 0.8334, 0.0001, 0.5453], ["Si", 0.6673, 0.1667, 0.5456], ["Si", 0.8334, 0.4995, 0.5449], ["Si", 0.0001, 0.8335, 0.5447], ["Si", 0.9996, 0.3329, 0.5458], ["C", 0.1667, 0.5, 0.5314], ["C", 0.3333, 0.8333, 0.5314], ["C", 0.1667, 1.0, 0.5314], ["C", 0.3333, 0.3333, 0.5314], ["C", 0.5, 0.6667, 0.5314], ["C", 0.5, 0.1667, 0.5314], ["C", 0.6667, 0.5, 0.5314], ["C", 0.8333, 0.8333, 0.5314], ["C", 0.6667, 1.0, 0.5314], ["C", 0.8333, 0.3333, 0.5314], ["C", 0.0, 0.6667, 0.5314], ["C", 0.0, 0.1667, 0.5314], ["Si", 0.1667, 0.5, 0.49], ["Si", 0.3333, 0.8333, 0.49], ["Si", 0.1667, 1.0, 0.49], ["Si", 0.3333, 0.3333, 0.49], ["Si", 0.5, 0.6667, 0.49], ["Si", 0.5, 0.1667, 0.49], ["Si", 0.6667, 0.5, 0.49], ["Si", 0.8333, 0.8333, 0.49], ["Si", 0.6667, 1.0, 0.49], ["Si", 0.8333, 0.3333, 0.49], ["Si", 0.0, 0.6667, 0.49], ["Si", 0.0, 0.1667, 0.49], ["C", 0.1667, 0.6667, 0.4762], ["C", 0.3333, 0.0, 0.4762], ["C", 0.1667, 0.1667, 0.4762], ["C", 0.3333, 0.5, 0.4762], ["C", 0.5, 0.8333, 0.4762], ["C", 0.5, 0.3333, 0.4762], ["C", 0.6667, 0.6667, 0.4762], ["C", 0.8333, 0.0, 0.4762], ["C", 0.6667, 0.1667, 0.4762], ["C", 0.8333, 0.5, 0.4762], ["C", 0.0, 0.8333, 0.4762], ["C", 0.0, 0.3333, 0.4762], ["Si", 0.1667, 0.6667, 0.4348], ["Si", 0.3333, 0.0, 0.4348], ["Si", 0.1667, 0.1667, 0.4348], ["Si", 0.3333, 0.5, 0.4348], ["Si", 0.5, 0.8333, 0.4348], ["Si", 0.5, 0.3333, 0.4348], ["Si", 0.6667, 0.6667, 0.4348], ["Si", 0.8333, 0.0, 0.4348], ["Si", 0.6667, 0.1667, 0.4348], ["Si", 0.8333, 0.5, 0.4348], ["Si", 0.0, 0.8333, 0.4348], ["Si", 0.0, 0.3333, 0.4348], ["C", 1.0, 0.5, 0.4211], ["C", 0.1667, 0.8333, 0.4211], ["C", 0.0, 0.0, 0.4211], ["C", 0.1667, 0.3333, 0.4211], ["C", 0.3333, 0.6667, 0.4211], ["C", 0.3333, 0.1667, 0.4211], ["C", 0.5, 0.5, 0.4211], ["C", 0.6667, 0.8333, 0.4211], ["C", 0.5, 1.0, 0.4211], ["C", 0.6667, 0.3333, 0.4211], ["C", 0.8333, 0.6667, 0.4211], ["C", 0.8333, 0.1667, 0.4211], ["Si", 1.0, 0.5, 0.3797], ["Si", 0.1667, 0.8333, 0.3797], ["Si", 0.0, 0.0, 0.3797], ["Si", 0.1667, 0.3333, 0.3797], ["Si", 0.3333, 0.6667, 0.3797], ["Si", 0.3333, 0.1667, 0.3797], ["Si", 0.5, 0.5, 0.3797], ["Si", 0.6667, 0.8333, 0.3797], ["Si", 0.5, 1.0, 0.3797], ["Si", 0.6667, 0.3333, 0.3797], ["Si", 0.8333, 0.6667, 0.3797], ["Si", 0.8333, 0.1667, 0.3797], ["C", 0.1667, 0.6667, 0.3658], ["C", 0.3333, 0.0, 0.3658], ["C", 0.1667, 0.1667, 0.3658], ["C", 0.3333, 0.5, 0.3658], ["C", 0.5, 0.8333, 0.3658], ["C", 0.5, 0.3333, 0.3658], ["C", 0.6667, 0.6667, 0.3658], ["C", 0.8333, 0.0, 0.3658], ["C", 0.6667, 0.1667, 0.3658], ["C", 0.8333, 0.5, 0.3658], ["C", 0.0, 0.8333, 0.3658], ["C", 0.0, 0.3333, 0.3658], ["H", 0.1667, 0.6667, 0.3424], ["H", 0.3333, 0.0, 0.3424], ["H", 0.1667, 0.1667, 0.3424], ["H", 0.3333, 0.5, 0.3424], ["H", 0.5, 0.8333, 0.3424], ["H", 0.5, 0.3333, 0.3424], ["H", 0.6667, 0.6667, 0.3424], ["H", 0.8333, 0.0, 0.3424], ["H", 0.6667, 0.1667, 0.3424], ["H", 0.8333, 0.5, 0.3424], ["H", 0.0, 0.8333, 0.3424], ["H", 0.0, 0.3333, 0.3424], ["Si", 0.9974, 0.5028, 0.9994], ["Si", 0.1611, 0.8294, 0.9982], ["Si", 0.9989, 0.0002, 0.0009], ["Si", 0.1695, 0.3329, 0.0004], ["Si", 0.3326, 0.6652, 0.9987], ["Si", 0.3296, 0.165, 0.0003], ["Si", 0.4995, 0.4988, 0.0012], ["Si", 0.6673, 0.8307, 0.0011], ["Si", 0.4976, 0.9989, 0.998], ["Si", 0.6635, 0.3308, 0.0016], ["Si", 0.8317, 0.6676, 0.0012], ["Si", 0.8324, 0.1671, 0.9995], ["C", 0.1658, 0.6667, 0.013], ["C", 0.3298, 0.9971, 0.0123], ["C", 0.1644, 0.1654, 0.0143], ["C", 0.3335, 0.5003, 0.0141], ["C", 0.4999, 0.833, 0.0128], ["C", 0.4972, 0.331, 0.0144], ["C", 0.6655, 0.6646, 0.0146], ["C", 0.8325, 0.0007, 0.0138], ["C", 0.6651, 0.1644, 0.0134], ["C", 0.8311, 0.4998, 0.0139], ["C", 0.9993, 0.8335, 0.014], ["C", 0.0006, 0.3352, 0.0122], ["Si", 0.1667, 0.6669, 0.0546], ["Si", 0.3323, 0.9989, 0.0544], ["Si", 0.1662, 0.1663, 0.0554], ["Si", 0.3333, 0.5003, 0.0551], ["Si", 0.4998, 0.8333, 0.0545], ["Si", 0.4992, 0.3326, 0.0554], ["Si", 0.6662, 0.666, 0.0556], ["Si", 0.8331, 0.0004, 0.0552], ["Si", 0.6661, 0.1655, 0.0549], ["Si", 0.8332, 0.5002, 0.0553], ["Si", 0.0004, 0.8335, 0.0552], ["Si", 0.0003, 0.334, 0.0546], ["C", 0.1667, 0.5, 0.0688], ["C", 0.3333, 0.8333, 0.0688], ["C", 0.1667, 1.0, 0.0688], ["C", 0.3333, 0.3333, 0.0688], ["C", 0.5, 0.6667, 0.0688], ["C", 0.5, 0.1667, 0.0688], ["C", 0.6667, 0.5, 0.0688], ["C", 0.8333, 0.8333, 0.0688], ["C", 0.6667, 1.0, 0.0688], ["C", 0.8333, 0.3333, 0.0688], ["C", 0.0, 0.6667, 0.0688], ["C", 0.0, 0.1667, 0.0688], ["Si", 0.1667, 0.5, 0.1103], ["Si", 0.3333, 0.8333, 0.1103], ["Si", 0.1667, 1.0, 0.1103], ["Si", 0.3333, 0.3333, 0.1103], ["Si", 0.5, 0.6667, 0.1103], ["Si", 0.5, 0.1667, 0.1103], ["Si", 0.6667, 0.5, 0.1103], ["Si", 0.8333, 0.8333, 0.1103], ["Si", 0.6667, 1.0, 0.1103], ["Si", 0.8333, 0.3333, 0.1103], ["Si", 0.0, 0.6667, 0.1103], ["Si", 0.0, 0.1667, 0.1103], ["C", 0.1667, 0.6667, 0.1241], ["C", 0.3333, 0.0, 0.1241], ["C", 0.1667, 0.1667, 0.1241], ["C", 0.3333, 0.5, 0.1241], ["C", 0.5, 0.8333, 0.1241], ["C", 0.5, 0.3333, 0.1241], ["C", 0.6667, 0.6667, 0.1241], ["C", 0.8333, 0.0, 0.1241], ["C", 0.6667, 0.1667, 0.1241], ["C", 0.8333, 0.5, 0.1241], ["C", 0.0, 0.8333, 0.1241], ["C", 0.0, 0.3333, 0.1241], ["Si", 0.1667, 0.6667, 0.1655], ["Si", 0.3333, 0.0, 0.1655], ["Si", 0.1667, 0.1667, 0.1655], ["Si", 0.3333, 0.5, 0.1655], ["Si", 0.5, 0.8333, 0.1655], ["Si", 0.5, 0.3333, 0.1655], ["Si", 0.6667, 0.6667, 0.1655], ["Si", 0.8333, 0.0, 0.1655], ["Si", 0.6667, 0.1667, 0.1655], ["Si", 0.8333, 0.5, 0.1655], ["Si", 0.0, 0.8333, 0.1655], ["Si", 0.0, 0.3333, 0.1655], ["C", 1.0, 0.5, 0.1791], ["C", 0.1667, 0.8333, 0.1791], ["C", 0.0, 0.0, 0.1791], ["C", 0.1667, 0.3333, 0.1791], ["C", 0.3333, 0.6667, 0.1791], ["C", 0.3333, 0.1667, 0.1791], ["C", 0.5, 0.5, 0.1791], ["C", 0.6667, 0.8333, 0.1791], ["C", 0.5, 1.0, 0.1791], ["C", 0.6667, 0.3333, 0.1791], ["C", 0.8333, 0.6667, 0.1791], ["C", 0.8333, 0.1667, 0.1791], ["Si", 1.0, 0.5, 0.2206], ["Si", 0.1667, 0.8333, 0.2206], ["Si", 0.0, 0.0, 0.2206], ["Si", 0.1667, 0.3333, 0.2206], ["Si", 0.3333, 0.6667, 0.2206], ["Si", 0.3333, 0.1667, 0.2206], ["Si", 0.5, 0.5, 0.2206], ["Si", 0.6667, 0.8333, 0.2206], ["Si", 0.5, 1.0, 0.2206], ["Si", 0.6667, 0.3333, 0.2206], ["Si", 0.8333, 0.6667, 0.2206], ["Si", 0.8333, 0.1667, 0.2206], ["C", 0.1667, 0.6667, 0.2344], ["C", 0.3333, 0.0, 0.2344], ["C", 0.1667, 0.1667, 0.2344], ["C", 0.3333, 0.5, 0.2344], ["C", 0.5, 0.8333, 0.2344], ["C", 0.5, 0.3333, 0.2344], ["C", 0.6667, 0.6667, 0.2344], ["C", 0.8333, 0.0, 0.2344], ["C", 0.6667, 0.1667, 0.2344], ["C", 0.8333, 0.5, 0.2344], ["C", 0.0, 0.8333, 0.2344], ["C", 0.0, 0.3333, 0.2344], ["H", 0.1667, 0.6667, 0.2579], ["H", 0.3333, 0.0, 0.2579], ["H", 0.1667, 0.1667, 0.2579], ["H", 0.3333, 0.5, 0.2579], ["H", 0.5, 0.8333, 0.2579], ["H", 0.5, 0.3333, 0.2579], ["H", 0.6667, 0.6667, 0.2579], ["H", 0.8333, 0.0, 0.2579], ["H", 0.6667, 0.1667, 0.2579], ["H", 0.8333, 0.5, 0.2579], ["H", 0.0, 0.8333, 0.2579], ["H", 0.0, 0.3333, 0.2579], ["O", 0.9336, 0.3927, 0.7707], ["O", 0.3838, 0.859, 0.9022], ["Ca", 0.8906, 0.1783, 0.7937], ["Ca", 0.2052, 0.2109, 0.6647], ["O", 0.3578, 0.2689, 0.806], ["Ca", 0.9057, 0.4397, 0.881], ["O", 0.4984, 0.492, 0.965], ["Ti", 0.2269, 0.2767, 0.782], ["O", 0.1929, 0.4498, 0.7124], ["O", 0.2436, 0.7665, 0.7866], ["O", 0.0515, 0.8865, 0.831], ["Ti", 0.3393, 0.9964, 0.6614], ["O", 0.5473, 0.2634, 0.7423], ["O", 0.6692, 0.3463, 0.6365], ["O", 0.0045, 0.702, 0.6885], ["O", 0.8004, 0.5018, 0.9181], ["O", 0.9918, 0.9918, 0.6362], ["O", 0.3452, 0.8363, 0.6822], ["O", 0.3229, 0.4284, 0.9125], ["Ti", 0.7048, 0.5678, 0.8428], ["O", 0.477, 0.663, 0.6892], ["O", 0.9816, 0.3008, 0.9077], ["O", 0.531, 0.5486, 0.8467], ["O", 0.22, 0.4311, 0.796], ["O", 0.8961, 0.3411, 0.8352], ["Ca", 0.7097, 0.3978, 0.7751], ["O", 0.0883, 0.0961, 0.7962], ["Ca", 0.4757, 0.5831, 0.7979], ["Ca", 0.91, 0.8422, 0.7901], ["Ti", 0.6804, 0.8898, 0.8377], ["O", 0.6935, 0.2032, 0.9096], ["O", 0.9039, 0.6385, 0.8605], ["O", 0.4037, 0.3632, 0.6953], ["Ca", 0.7095, 0.7229, 0.7196], ["O", 0.2067, 0.1524, 0.8581], ["O", 0.6588, 0.3715, 0.8523], ["O", 0.6933, 0.0539, 0.8518], ["Ti", 0.0034, 0.831, 0.6619], ["Ti", 0.0158, 0.3972, 0.7353], ["O", 0.1906, 0.3339, 0.9646], ["O", 0.7823, 0.8009, 0.8566], ["O", 0.3219, 0.1706, 0.9645], ["Ti", 0.6999, 0.225, 0.8369], ["O", 0.8446, 0.8341, 0.6787], ["Ca", 0.2035, 0.8354, 0.7219], ["Ca", 0.5142, 0.8298, 0.9365], ["O", 0.7108, 0.5109, 0.6906], ["O", 0.5173, 0.5021, 0.6358], ["Ti", 0.8302, 0.1575, 0.9237], ["Ti", 0.2206, 0.773, 0.8831], ["Ca", 0.0867, 0.5356, 0.8071], ["Ti", 0.8865, 0.5511, 0.7134], ["Ti", 0.2224, 0.0822, 0.8258], ["O", 0.6694, 0.9701, 0.6838], ["Ti", 0.3457, 0.8408, 0.8181], ["Ti", 0.4934, 0.8046, 0.666], ["Ca", 0.164, 0.5343, 0.6656], ["O", 0.8356, 0.1705, 0.9635], ["Ti", 0.3973, 0.2239, 0.7226], ["O", 0.1605, 0.8402, 0.6352], ["Ca", 0.3972, 0.3502, 0.8731], ["O", 0.445, 0.1251, 0.6897], ["O", 0.0322, 0.2233, 0.7504], ["O", 0.2032, 0.0632, 0.7333], ["O", 0.2183, 0.702, 0.8454], ["O", 0.463, 0.2797, 0.9162], ["O", 0.7266, 0.594, 0.8041], ["O", 0.6812, 0.8206, 0.9653], ["O", 0.9902, 0.52, 0.9634], ["O", 0.1598, 0.9002, 0.8861], ["O", 0.7895, 0.9669, 0.9169], ["Ca", 0.6921, 0.1999, 0.6735], ["O", 0.4931, 0.9982, 0.637], ["O", 0.4901, 0.9948, 0.9624], ["O", 0.9912, 0.9948, 0.9644], ["O", 0.5046, 0.6158, 0.7467], ["O", 0.6703, 0.193, 0.8], ["O", 0.7771, 0.9395, 0.8049], ["O", 0.3375, 0.147, 0.6356], ["O", 0.1733, 0.3552, 0.6368], ["O", 0.3581, 0.0116, 0.8282], ["O", 0.4953, 0.7912, 0.8214], ["O", 0.9262, 0.7927, 0.9149], ["Ti", 0.9687, 0.8258, 0.867], ["O", 0.6579, 0.3252, 0.966], ["Ti", 0.674, 0.5075, 0.6529], ["Ti", 0.848, 0.8657, 0.9416], ["O", 0.6616, 0.8415, 0.6367], ["O", 0.3333, 0.3376, 0.7472], ["O", 0.8647, 0.3572, 0.7096], ["O", 0.99, 0.4969, 0.6367], ["O", 0.8919, 0.9145, 0.7432], ["Ti", 0.0313, 0.0755, 0.7288], ["Ca", 0.1608, 0.4858, 0.9343], ["Ca", 0.3203, 0.0067, 0.9323], ["O", 0.0878, 0.6293, 0.9085], ["O", 0.8317, 0.1456, 0.6382], ["O", 0.9838, 0.1135, 0.6914], ["O", 0.8348, 0.6635, 0.6347], ["O", 0.8253, 0.6063, 0.7437], ["Ti", 0.9697, 0.6578, 0.9386], ["O", 0.8397, 0.683, 0.9649], ["Ti", 0.83, 0.9937, 0.664], ["O", 0.1648, 0.9745, 0.68], ["Ti", 0.3798, 0.4948, 0.7192], ["Ti", 0.3565, 0.3494, 0.9434], ["Ti", 0.6479, 0.3289, 0.9276], ["O", 0.333, 0.6612, 0.9633], ["O", 0.0702, 0.5919, 0.7305], ["O", 0.3553, 0.6829, 0.636], ["O", 0.1388, 0.8161, 0.9617]]}, "definitions": "The barrier for holes is the channel's valence edge less the insulator's, and that for electrons is the insulator's conduction edge less the channel's. By our own rule, the glass's valence edge passes over one filled level for every 20 anions, which in oxides usually puts it 0.2 to 0.7 eV under the highest, and with nitrogen can put it further. Its conduction edge passes over up to as many empty levels that are spread over fewer than ten atoms.", "run_times": ["r²SCAN and HSE06 on the channel's crystal (8 atoms): 8 s on 16 vCPUs (Intel Xeon).", "melt, quench and vibrations of the glass with PET-MAD, 6 runs (104 atoms): 1,650 to 1,858 s each on 4 vCPUs (AMD EPYC).", "r²SCAN relaxation of the glass in the DFT code, 6 runs (104 atoms): 216 to 1,390 s each on 16 vCPUs (AMD EPYC, Intel Xeon).", "levels of the glass in the DFT code, once with HSE06 and twice with dielectric-dependent PBE0, 6 runs (104 atoms): 281 to 527 s each on 16 vCPUs (AMD EPYC, Intel Xeon).", "melt and quench of the insulator on the channel with PET-MAD, 10 runs (279 atoms): 1,044 to 2,653 s each on 16 vCPUs (AMD EPYC, Intel Xeon).", "r²SCAN relaxation of the stack in the DFT code, 10 runs (375 atoms): 287 to 959 s each on 16 vCPUs (Intel Xeon)."]}